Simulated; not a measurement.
{"formula": "K2NaGdCl6", "space_group": "Fm-3m", "property": "effective masses", "method": {"name": "r²SCAN+rVV10 without spin–orbit coupling or phonons, as the bare bands' conductivity masses, averaged over each edge's carriers at 300 K", "program": "The DFT code and BoltzTraP2 26.3.1"}, "notes": ["The distance to the next band is the least at one k-point, among the states within 0.1 eV of the edge.", "A density-of-states mass is that of one band with both spins which would hold as many carriers.", "Spin–orbit coupling on its heavy atoms can change the masses markedly.", "Spin–orbit coupling splits a degenerate valence top, and in our tests on nine cubic crystals made the holes' density-of-states mass 1.8 times lighter.", "The moments are held in their order, which a real crystal may have lost at 300 K. Another order, even of nearly the same energy, can halve or double a heavy mass.", "Values are capped at 50 mₑ. A heavier mass is only rough, and the interpolation's noise can make it far too light.", "The remaining notes are on the crystal's structure and ground state.", "The gap of a halide in r²SCAN+rVV10 is typically 25 to 35% too narrow, by our tests.", "r²SCAN+rVV10 can choose the wrong magnetic order, or give one to a crystal that really has none."], "caution": "Some of these results are doubtful; see the notes after them.", "values": {"electron_mass_mₑ": "over 50", "electron_density_of_states_mass_mₑ": 24, "effective_density_of_conduction_states_at_300_K_per_cm3": 2.9e+21, "conduction_bottom_at": "Γ", "distance_to_the_next_conduction_band_of_its_spin_eV": 0.07, "distance_to_the_conduction_bottom_of_the_other_spin_eV": 0.99, "hole_mass_mₑ": 2.3, "hole_density_of_states_mass_mₑ": 8.7, "effective_density_of_valence_states_at_300_K_per_cm3": 6.4e+20, "valence_top_at": "Γ", "distance_to_the_next_valence_band_of_its_spin_eV": 0.0, "distance_to_the_valence_top_of_the_other_spin_eV": 0.0}, "structure": {"cell": {"a": 10.556}, "sites": [["K", "8c", 0.25, 0.25, 0.25], ["Na", "4a", 0, 0, 0], ["Gd", "4b", 0.5, 0.5, 0.5], ["Cl", "24e", 0.2507, 0, 0]], "relaxed_in": "r²SCAN+rVV10", "starting_structure": "a calculated one from the Alexandria database"}, "ground_state": {"method": "r²SCAN+rVV10", "program": "dft", "energy_above_hull_meV_per_atom": 80, "magnetic_order": "ferromagnetic", "kind_of_order_is_decided_in_this_method": false}, "notes_on_the_results": {"notes": ["Electrons, whose edge lies at Γ: 1400 mₑ in all directions. Their density-of-states mass, that of one band with both spins which would hold as many carriers as all their valleys do, is 23.9 mₑ. At the edge's own wavevector, the next band of its spin lies 0.09 eV higher. Among the states within 0.1 eV of the edge, that vertical distance falls to about 0.07 eV. The other spin's edge lies about 0.99 eV higher.", "Three bands of one spin meet at the valence top, to within 5 meV.", "HSE06 puts the conduction bottom in the other spin, so the electrons' masses may differ from these.", "The conduction bottom is probably gadolinium's empty 4f level, as it chiefly was in 161 of the 162 similar crystals with such heavy electrons whose edges we analysed. The electrons' masses then depend strongly on where that level falls, and in one repeat a second code's was nearly three times as heavy.", "The remaining notes are on the crystal's structure and ground state.", "The magnetic order is undecided, since the lowest states are too close to rank with confidence. The spins lie 7.5 Å or more apart and hardly couple, so they would be paramagnetic at all but the lowest temperatures."], "on_the_method": {"known_error": "We have no test on magnets or on bands as narrow as its electrons', whose masses depend strongly on the functional, and whose real carriers often hop as small polarons."}}, "run_times": {"this_property": ["r²SCAN+rVV10 single point with band energies, 6 runs (10 atoms, 128 k-points, spin-polarised): from 6 s (bands at 17 k-points) to 21 s (bands at 320 k-points) on 16 vCPUs, summing to 82 s.", "BoltzTraP2, band interpolation and Boltzmann transport (10 atoms, 20 bands, 284 irreducible k-points): 16 s on 4 vCPUs (Intel Xeon).", "Together these used 23 vCPU-minutes."]}}